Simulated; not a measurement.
{"formula": "LiTlSn2Br6", "space_group": "R3", "property": "orbital make-up of the electronic states", "method": {"name": "r²SCAN+rVV10, with Löwdin's projections of the states", "program": "our DFT code", "known_error": "In our tests on 61 crystals, our DFT code and VASP agreed within 0.05 eV on a centre and 1 point on a share nine times in ten, but another choice of orbitals often changes a share by 10 to 60% of itself, and typically moves a centre by 0.1 eV, or by 0.3 for an early metal's d and 0.7 for a metal's p."}, "notes": ["Our DFT code projects the states on free atoms' orbitals, made orthogonal by Löwdin's method, and our own script averages over energy, so counts and shares are approximate.", "A shell's centre is the mean energy of the middle 80% of its filled states, over all its element's atoms, and its marks are the means around their 10% and 90% points. Its count includes its share of the bonds, so a formally empty shell has one too.", "Energies are from the valence-band top, and states are counted down to −17 eV. A shell may have gaps between its marks, so its centre is a mean and needn't be a level. Weight in a distant band can pull a mark far out, and the centre too.", "The shares of the highest filled and the lowest empty state are means over any states that are degenerate with them. Those within 0.3 eV can differ, since a flatter band nearby can outweigh that state.", "The rest of the states lies in shells that aren't named, such as most elements' outer s, or in no orbital, as between the atoms. Most metals' empty p shells aren't projected on, so their neighbours' counts and shares take in part of that weight.", "These states are calculated without spin–orbit coupling, which would split Br 4p, Sn 5p and Tl 6p.", "The remaining notes are on the crystal's structure and ground state.", "Without spin–orbit coupling, the gap in r²SCAN+rVV10 of a halide of Tl or Pb is typically about 10% too narrow.", "With spin–orbit coupling a gap in r²SCAN+rVV10 is usually too narrow, so it needn't be nearer the real one than the gap without."], "structure": {"cell": {"a": 7.321, "c": 21.119}, "sites": [["Li", "3a", 0, 0, 0], ["Tl", "3a", 0, 0, 0.4858], ["Sn", "3a", 0, 0, 0.189], ["Sn", "3a", 0, 0, 0.6717], ["Br", "9b", 0.0253, 0.3228, 0.9229], ["Br", "9b", 0.0533, 0.71, 0.7437]], "relaxed_in": "r²SCAN+rVV10", "starting_structure": "a calculated one from the Alexandria database"}, "values": {"filled_shells": {"Tl 6s": {"electrons_per_atom": 2.0, "centre_eV": -4.62, "lower_mark_eV": -5.7, "upper_mark_eV": -1.6}, "Tl 6p": {"electrons_per_atom": 0.8, "centre_eV": null, "lower_mark_eV": null, "upper_mark_eV": -2.3}, "Sn 5s": {"electrons_per_atom": 1.9, "centre_eV": -5.58, "lower_mark_eV": -8.3, "upper_mark_eV": -0.9}, "Sn 5p": {"electrons_per_atom": 1.5, "centre_eV": null, "lower_mark_eV": null, "upper_mark_eV": -2.1}, "Br 4p": {"electrons_per_atom": 5.4, "centre_eV": -2.87, "lower_mark_eV": -4.7, "upper_mark_eV": -1.6}}, "shares_within_0.3_eV_of_the_valence_band_top_percent": {"Br 4p": 60, "Sn 5s": 33, "Sn 5p": 5, "the rest": 2}, "shares_within_0.3_eV_of_the_conduction_band_bottom_percent": {"Sn 5p": 63, "Tl 6p": 12, "Br 4p": 11, "Sn 5s": 1, "the rest": 13}, "shares_of_the_highest_filled_state_percent": {"Br 4p": 62, "Sn 5s": 35, "Sn 5p": 2, "the rest": 1}, "shares_of_the_lowest_empty_state_percent": {"Sn 5p": 56, "Tl 6p": 22, "Br 4p": 8, "Sn 5s": 1, "the rest": 13}}, "ground_state": {"method": "r²SCAN+rVV10", "program": "our DFT code", "energy_above_hull_meV_per_atom": 72, "magnetic_order": "none"}, "notes_on_the_results": {"notes": ["Part of Tl 6p lies far down, among the s bands, which pull its lower mark down to −15.2 eV, and can pull its centre too, which comes out at −5.15 eV, so neither is given as a value.", "Part of Sn 5p lies far down, among the s bands, which pull its lower mark down to −14.7 eV, and can pull its centre too, which comes out at −4.82 eV, so neither is given as a value."]}, "run_times": {"this_property": ["Our DFT code, r²SCAN+rVV10 single point with density of states (10 atoms, 4×4×4 k-mesh, 9×9×9 k-mesh for the density of states): 52 s on 16 vCPUs (Intel Xeon)."]}}